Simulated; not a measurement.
{"formula": "Rb4Ru2OCl10", "space_group": "I4/mmm", "property": "relaxed structure and formation energy", "method": {"name": "r²SCAN+rVV10", "program": "dft"}, "notes": ["A learned potential took the relaxation's first steps, and DFT finished it. No distortion of lower symmetry was looked for, except any that an order of spins or orbitals brings, so the crystal may be unstable against one.", "The hull is built from a list of measured and predicted phases of these elements, in the same method. Most of those were relaxed by a learned potential and then loosely by DFT, which in a few left the potential's cell as it was.", "In our tests the cohesive energies of 22 transition metals missed by 0.4 eV per atom on average, and a compound carries its elements' errors in proportion.", "A label such as Rb1 counts that element's sites, in the structure's order.", "The formation energy is relative to bcc Rb, hcp Ru, O₂ molecules and Cl₂ molecules.", "Our list of phases has no other structure of this formula, so none was compared."], "caution": "Some of these results are doubtful; see the notes after them.", "values": {"formation_energy_eV_per_atom": -1.624, "energy_above_hull_meV_per_atom": 7, "cohesive_energy_eV_per_atom": 3.55, "band_gap_eV": 0.79, "gap_is_direct": true, "least_direct_gap_eV": 0.79, "density_g_per_cm3": 3.37, "volume_Å3_per_atom": 26.5, "magnetic_order": "none", "dimensions_of_bonding": 3, "is_polar": false, "nearest_neighbours_Å": {"Ru–O": 1.79, "Ru–Cl": 2.33, "Rb–Cl": 3.23}, "neighbours": {"Rb1": "8 Cl at 3.23 Å and 2 O at 3.63 Å", "Rb2": "12 Cl (8 at 3.46 and 4 at 3.64 Å) [RbCl₁₂ cuboctahedron]", "Ru": "1 O at 1.79 Å and 5 Cl (1 at 2.33 and 4 at 2.38 Å) [RuOCl₅ octahedron, angles 86 to 94°]", "O": "2 Ru at 1.79 Å (180° apart) and 4 Rb at 3.63 Å", "Cl1": "1 Ru at 2.33 Å and 4 Rb at 3.64 Å", "Cl2": "1 Ru at 2.38 Å and 4 Rb (2 at 3.23 and 2 at 3.46 Å)"}, "shortest_distances_of_other_pairs_Å": {"Ru–Ru": 3.58}, "lowest_mixture_of_other_formulas": [{"formula": "Rb2RuCl6", "space_group": "I4/mmm", "share_of_atoms": 0.794, "formation_energy_eV_per_atom": -1.579, "structure_is_by_analogy": true}, {"formula": "RbCl", "space_group": "Pm-3m", "share_of_atoms": 0.118, "formation_energy_eV_per_atom": -2.282, "structure_is_from": "the Materials Project"}, {"formula": "RuO2", "space_group": "P4_2/mnm", "share_of_atoms": 0.088, "formation_energy_eV_per_atom": -1.236, "structure_is_from": "the Materials Project"}], "energy_above_that_mixture_meV_per_atom": 7}, "structure": {"cell": {"a": 7.265, "c": 17.068}, "sites": [["Rb", "4c", 0, 0.5, 0], ["Rb", "4d", 0, 0.5, 0.25], ["Ru", "4e", 0, 0, 0.105], ["O", "2a", 0, 0, 0], ["Cl", "4e", 0, 0, 0.2416], ["Cl", "16m", 0.2314, 0.2314, 0.1145]], "relaxed_in": "r²SCAN+rVV10", "before_relaxation": {"source": "a guess, made by putting other elements into another crystal's structure, and relaxing or resizing it with learned potentials", "space_group": "I4/mmm", "cell": {"a": 7.346, "c": 17.374}, "sites": [["Rb", "4c", 0, 0.5, 0], ["Rb", "4d", 0, 0.5, 0.25], ["Ru", "4e", 0, 0, 0.1033], ["O", "2a", 0, 0, 0], ["Cl", "4e", 0, 0, 0.2381], ["Cl", "16m", 0.229, 0.229, 0.1129]]}}, "notes_on_the_results": {"notes": ["Through its 1 O and 5 Cl, Ru shares a corner with 1 Ru (Ru–O–Ru 180°). That count leaves out Rb.", "The RbCl in the mixture lies 5 meV per atom below its usual form, which is in space group Fm-3m (COD 9009736).", "The relaxed crystal is itself among the listed phases, one built by analogy with a form of K₄Ru₂OCl₁₀.", "No moments survive from a start with parallel spins.", "The band gap is direct, at the zone-boundary point k = (0.5, 0.5, 0). Here k is in the reciprocal axes of the conventional cell.", "At its size, the gap in r²SCAN+rVV10 is typically 20 to 40% too narrow, by our tests, and can be under half the real one."], "on_the_method": {"known_error": "On compounds with a large volume per atom in our tests, it missed measured formation enthalpies by 0.06 eV per atom and volumes by 1.7% on average. Its competing phases and elements may have used any of our builds. Put on one zero, their energies agreed within 0.13 meV per atom in nine of ten, but about one magnetic run in fifty ended in another state."}}, "run_times": {"relaxation_and_ground_state": ["The learned potential PET-MAD, first guess at the structure, which DFT may not use (17 atoms): 13 s on 4 vCPUs (Intel Xeon).", "r²SCAN+rVV10 single point, 2 runs (17 atoms): 11 s (3×3×3 k-mesh, spin-polarised) and 11 s (75 k-points) on 4 vCPUs (AMD EPYC).", "r²SCAN+rVV10 single point (17 atoms, 128 k-points): 6 s on 16 vCPUs (AMD EPYC).", "r²SCAN+rVV10 relaxation (17 atoms, 36 k-points, 6 steps): 18 s on 16 vCPUs (Intel Xeon).", "r²SCAN+rVV10 single point with band energies, 2 runs (17 atoms, 75 k-points): 6 s (bands at 35 k-points) and 6 s (bands at 14 k-points) on 16 vCPUs (AMD EPYC).", "Together these used 12 vCPU-minutes."]}}